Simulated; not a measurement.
{"formula": "BaAgGaGe2", "space_group": "I-4m2", "property": "Bader charges", "method": {"name": "r²SCAN, with Bader's analysis of the density", "program": "our DFT code", "known_error": "In our tests on over 100 crystals, our DFT code's and VASP's mean charges of an element differed by 0.01 e in the median, and by about 0.3 e at most, in perchlorates, where our DFT code's match a calculation with all the electrons."}, "notes": ["A Bader charge is not an oxidation state: in a salt it's usually smaller, and in an alloy it also counts how the atoms share the space.", "Our own script averages the atoms' charges, and gives any maximum of the density on a bond between two like atoms of a non-metal or metalloid to those atoms.", "Electrons between the atoms, as in an electride, count as an atom's unless the density has a maximum there."], "structure": {"cell": {"a": 4.643, "c": 10.618}, "sites": [["Ba", "2a", 0, 0, 0], ["Ag", "2c", 0, 0.5, 0.25], ["Ga", "2d", 0, 0.5, 0.75], ["Ge", "4e", 0, 0, 0.3802]], "relaxed_in": "r²SCAN", "starting_structure": "a calculated one from the Alexandria database"}, "values": {"mean_charges_e": {"Ba": 1.26, "Ag": -0.28, "Ga": 0.08, "Ge": -0.53}, "mean_basin_volumes_Å3": {"Ba": 25.9, "Ag": 21.7, "Ga": 19.8, "Ge": 23.5}}, "ground_state": {"method": "r²SCAN", "program": "our DFT code", "energy_above_hull_meV_per_atom": 45, "magnetic_order": "none"}, "run_times": {"this_property": ["Our DFT code, r²SCAN single point with Bader charges (5 atoms, 864 k-points): 22 s on 4 vCPUs (AMD EPYC)."]}}